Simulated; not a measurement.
{"formula": "BaCuScS3", "space_group": "Cmcm", "property": "point defect", "of": {"defect": "Cu on Ba's site"}, "method": {"name": "r²SCAN supercell at one k-point, searched from several starting structures in PBEsol, corrected for its size, and set against HSE06's band edges", "program": "VASP 6.6.1, with our DFT code for the band edges and the permittivity, and pydefect 0.10.1 for the correction", "known_error": "This sort of defect wasn't checked systematically, but donors' levels deeper than 0.1 eV were 0.4 eV from measured ones on average, and anion vacancies' 0.6 eV; formation energies were 0.5 eV off for Schottky and Frenkel pairs, nearly all in halides, and a like calculation of neutral oxygen vacancies was 0.8 eV off."}, "notes": ["Charges from +1 to −3 were calculated, in a supercell of 60 atoms whose images lie 9.8 Å apart. There, at one mean-value k-point, away from Γ, VASP relaxed 17 defect structures with PBEsol, and then, with r²SCAN, the best at each charge that the defect held. A relaxation stops, often at its first step in the second functional, once it is predicted to gain under 4 meV more in the first or 8 meV in the second, and that gain is counted. One that runs out of steps may have up to 50 meV left. The size correction (after Kumagai and Oba) uses a static permittivity of 13.6 to 19.8 by axis.", "Where Cu has a partly filled d or f shell, its levels are less sure, since r²SCAN misplaces such a shell.", "The remaining notes are on the crystal's structure and ground state.", "r²SCAN puts Cu's and Ag's filled d levels too high, so such a compound's gap is typically 0.6 to 1.1 eV too narrow, and can close."], "caution": "Some of these results are doubtful; see the notes after them.", "structure": {"cell": {"a": 3.894, "b": 13.446, "c": 9.804}, "sites": [["Ba", "4c", 0, 0.256, 0.25], ["Cu", "4c", 0, 0.5329, 0.25], ["Sc", "4a", 0, 0, 0], ["S", "4c", 0, 0.9375, 0.25], ["S", "8f", 0, 0.3732, 0.5544]], "relaxed_in": "r²SCAN", "starting_structure": "a calculated one from the Materials Project"}, "values": {"host_band_gap_eV": 1.77, "stable_charges": [0, -1], "transition_levels": [{"charges": "0/-1", "above_valence_band_eV": 0.03, "below_conduction_band_eV": 1.74, "kind": "shallow acceptor"}], "formation_energy_with_fermi_level_at_valence_band_top_eV": {"0": 0.89, "-1": 0.92}, "formation_energy_with_fermi_level_in_mid_gap_eV": 0.03, "growth_for_these_energies": {"favours_the_defect": "most", "chemical_potentials_from_elements_at_0_K_eV": {"Cu": -0.2, "Ba": -5.02}, "in_equilibrium_with": ["solid CuScS₂ from the Materials Project", "solid CuS from the Materials Project"]}, "opposite_growth": {"chemical_potentials_from_elements_at_0_K_eV": {"Cu": 0.0, "Ba": -3.49}, "in_equilibrium_with": ["elemental Cu", "solid Ba₃Sc₂S₆ from our own calculations"], "adds_to_formation_energy_eV": 1.33}}, "ground_state": {"method": "r²SCAN", "program": "our DFT code", "energy_above_hull_meV_per_atom": 0, "magnetic_order": "none"}, "notes_on_the_results": {"notes": ["Aligned by the mean electrostatic potential, HSE06's valence-band top lies 0.56 eV below r²SCAN's, and its conduction-band bottom 0.15 eV above r²SCAN's, whose gap is 1.06 eV with the supercell's settings. Unless it is said below, a deep level stays put while those edges move, so its depth changes by that edge's shift.", "The level (0/−1) is shallow: no deeper state of its hole was found by a search that began in PBEsol, and a hydrogen-like model with a calculated band mass of 0.69 free-electron masses binds it by roughly 0.032 eV.", "At a charge of −1, it has 3 S at 2.27 Å and 2 Cu at 3.75 Å, where Ba had 8 S at 3.12 to 3.38 Å and 3 Cu at 3.58 to 3.72 Å (of which 1 Cu is now 4.75 Å away and 5 S are now 4.09 to 5.22 Å away), and lies 2.1 Å off the site.", "With the Fermi level less than 0.85 eV below the conduction-band bottom its energy is below zero, so it would form until it had pushed the Fermi level back.", "At a charge of −1 it has moved so far that it is really an interstitial beside a vacancy. Only the nearest neighbours are listed, so longer bonds may be left out."]}, "run_times": {"this_property": ["Our DFT code, r²SCAN single point (12 atoms, 48 k-points): 8 s on 4 vCPUs (AMD EPYC).", "Our DFT code, HSE06 single point with band energies (12 atoms, 81 k-points, bands at 1 k-point): 2.0 min on 16 vCPUs (AMD EPYC).", "Our DFT code, r²SCAN single point with band energies (12 atoms, 96 k-points, bands at 4 k-points): 14 s on 4 vCPUs (AMD EPYC).", "Our DFT code, r²SCAN DFPT Γ-point phonons, permittivity and Born charges with their ground state (12 atoms, 96 k-points, further k-points of its own for the field's response): 51 s on 16 vCPUs (AMD EPYC).", "pydefect, finite-size charge corrections, 16 runs: 2 to 3 s each on 4 vCPUs, summing to 33 s.", "Its runs, timed or not, include those on the perfect crystal, and any on an element, but not those behind its hull of competing phases."]}}